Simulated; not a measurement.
{"material": "amorphous SiO₂/largely crystalline HfO₂ with an oxide layer of 75% Ce and 25% V", "family": "dipole layers between amorphous silica and largely crystalline hafnia", "design": {"dopant": "V", "codopant": "Ce", "share": 75}, "added_cations_1e14_per_cm2": {"Ce": 5.44, "V": 1.81}, "method": "Learned potentials made this structure. NEP89 quenched the two films, and PET-MAD relaxed them, and then, with every mass set to 25 u, melted the middle of the stack at 5000 K, held it at 3200 K for 4.5 ps, cooled it to 1400 K in 9 ps and then to 100 K, and relaxed it. r²SCAN at 500 eV (PAW, Γ point, dipole correction) then relaxed it for up to 12 steps, towards 0.12 eV/Å. Atoms tagged 0 stayed where the potentials put them, and those tagged 2 moved as one body. The undoped stacks' and crystalline oxides' values were calculated beforehand in the DFT code, with the same PAW files. A threshold shift is the vacuum step of a blank, which is the same stack with a layer of HfO₂, less this stack's.", "check_against_measurements": "This method missed its check: for six elements, differences between mean shifts were 0.32 V off, where 0.25 was allowed and predicting no change gives 0.44. That supports a large change's direction, and not its size. The other quantities are unchecked. No measured shift was compared for Ce. No measured shift was compared for V.", "limits": "There is no silicon channel, gate metal or fixed charge, and the layer was put at the interface by hand. The potentials have no explicit long-range electrostatics. PET-MAD's energies favour large dipoles more than r²SCAN's do, so it probably exaggerates differences between layers. The slab's free faces can set its gap. The melt's height is fixed by an assumed volume for each oxide, which the added thickness mostly repeats.", "note": "This is one small glass. Its step scatters from glass to glass by 0.6 to 1.2 V, depending on the layer, so only the mean of many is a prediction. A state's shares are as the DFT code divides it among the atoms, and another division would give other shares.", "zero_of_the_shifts": "The blank only adds HfO₂ to HfO₂, which should shift nothing, yet its vacuum step lies 0.26 ± 0.05 V from that of the stack with no layer, for an unknown cause. So the zero of these shifts is unsure by about that much, and those from the blank were mostly more negative than the measured ones.", "threshold_shift_of_all_cells_V": {"mean": -0.461, "standard_error": 0.061, "cells": 122, "mean_from_the_stack_with_no_layer": -0.198}, "r2SCAN": {"vacuum_step_hafnia_less_silica_eV": -0.881, "slab_gap_eV": 0.86, "highest_filled_state_shares": {"O": 0.94, "Si": 0.01, "Hf": 0.03, "Ce": 0.01, "V": 0.0}, "lowest_empty_state_shares": {"O": 0.04, "Si": 0.0, "Hf": 0.0, "Ce": 0.96, "V": 0.0}, "threshold_shift_V": -0.973, "largest_force_left_eV_per_angstrom": 0.087, "dopants": {"Ce": {"effective_coordination_number": 4.92, "oxygen_bond_angstrom": 2.241, "share_of_its_oxygens_on_Si": 0.48, "share_of_its_oxygens_on_Hf": 0.26}, "V": {"effective_coordination_number": 3.82, "oxygen_bond_angstrom": 1.706, "share_of_its_oxygens_on_Si": 0.12, "share_of_its_oxygens_on_Hf": 0.38}}, "Si_O_Si_bridges": 40, "oxygens_on_one_Si": 16, "O_O_bonds": 0}, "structure_from_the_learned_potentials": {"cell_angstrom": [10.5, 10.5, 30.0], "elements": "O O O O O O O O O O Si O O Si O Si O Si Si Si O O Si O Si Si O O O O O O O O O Si Si Si Si O O O O Si Si Si Si O O O O O O Si O Si Si Si O Si Si O O O Si O O O O O O O Hf O O Hf O O O Hf Hf O Hf O Hf Hf Hf Hf O Hf O O Hf O O O Hf Hf Hf O O O O O O O O O O O O Hf Hf O Hf Hf O O O Hf O O Hf O O O O O Hf O O O O O O Hf O O Hf O O O O Hf O O O O O O O O Ce O Ce O O Ce O V O O Ce O O O Ce Ce V", "tags": "0000001010011001100101110011100000010111111100110101001010111010101111111112112222111122112121221122222111122212112212111111212121221221221122221111111111111111111111111", "positions_angstrom": [[5.554, 1.892, 6.388], [6.562, 4.452, 5.88], [10.26, 9.547, 7.826], [0.335, 1.472, 8.944], [4.855, 10.169, 7.753], [3.696, 0.195, 5.412], [9.823, 4.428, 11.743], [0.95, 10.071, 5.499], [2.228, 9.533, 14.863], [6.982, 8.707, 7.854], [5.445, 3.518, 6.682], [10.165, 8.434, 14.495], [4.831, 2.67, 11.531], [2.313, 3.588, 6.316], [0.058, 5.784, 8.091], [3.217, 7.341, 9.256], [6.66, 6.855, 16.411], [0.138, 5.9, 6.477], [1.889, 1.726, 8.548], [9.834, 0.543, 17.311], [4.656, 7.613, 8.658], [1.927, 7.751, 8.306], [0.861, 9.4, 13.983], [8.094, 3.803, 9.727], [2.177, 0.62, 5.872], [10.296, 10.442, 9.154], [6.415, 2.108, 13.75], [2.501, 1.877, 12.536], [8.84, 2.038, 11.553], [8.821, 9.131, 5.795], [3.919, 3.954, 6.224], [5.776, 3.847, 8.272], [0.394, 7.495, 6.127], [2.238, 0.575, 7.48], [6.264, 9.827, 5.612], [5.835, 3.187, 12.724], [7.304, 8.705, 6.24], [3.562, 1.649, 11.337], [1.092, 6.517, 9.082], [9.953, 5.886, 13.841], [8.85, 10.478, 9.882], [6.318, 5.682, 10.296], [2.966, 8.152, 10.659], [9.214, 7.115, 14.555], [7.601, 5.665, 6.322], [6.919, 4.729, 9.076], [8.284, 0.521, 11.304], [4.142, 0.146, 11.548], [7.612, 5.646, 7.945], [2.567, 5.822, 9.485], [9.173, 5.46, 5.876], [8.643, 10.264, 12.659], [2.057, 3.175, 7.864], [10.387, 9.056, 6.283], [0.875, 9.806, 10.189], [5.102, 0.3, 6.268], [5.588, 9.946, 11.535], [5.566, 8.991, 8.618], [7.087, 10.101, 15.155], [1.385, 8.505, 10.986], [8.522, 3.589, 11.268], [7.103, 7.134, 5.785], [6.671, 0.639, 11.295], [1.957, 2.213, 5.45], [10.495, 4.499, 13.256], [1.336, 4.87, 5.966], [7.202, 4.003, 12.169], [5.831, 9.129, 10.163], [10.05, 3.111, 14.013], [0.492, 7.206, 10.439], [2.866, 1.734, 9.859], [8.908, 9.726, 17.463], [6.564, 5.699, 20.365], [1.405, 9.718, 20.848], [8.458, 6.957, 20.686], [1.294, 7.219, 23.056], [4.737, 9.669, 20.577], [10.026, 3.968, 18.963], [8.294, 5.854, 24.531], [10.044, 4.554, 24.16], [4.797, 1.97, 23.059], [4.797, 5.851, 24.528], [10.038, 5.532, 20.47], [8.298, 1.744, 20.9], [1.267, 3.019, 19.359], [8.085, 8.602, 18.997], [6.542, 9.803, 24.158], [6.547, 4.558, 24.158], [1.265, 8.296, 17.223], [6.385, 0.522, 20.367], [6.543, 8.33, 22.766], [1.363, 4.432, 20.758], [1.293, 1.968, 23.06], [1.2, 6.932, 20.97], [1.293, 8.659, 24.581], [8.292, 0.601, 24.535], [4.784, 8.336, 19.014], [10.028, 0.149, 20.572], [10.042, 9.805, 24.159], [3.045, 3.08, 22.774], [10.044, 3.08, 22.772], [8.291, 8.66, 24.578], [4.798, 3.411, 24.585], [1.156, 1.716, 20.931], [2.924, 9.564, 18.835], [4.396, 8.663, 16.922], [2.766, 4.184, 18.664], [4.791, 0.601, 24.53], [10.044, 8.33, 22.769], [3.044, 8.332, 22.768], [2.789, 1.668, 18.953], [8.294, 7.218, 23.053], [3.238, 5.467, 20.358], [7.574, 4.385, 15.702], [4.793, 7.219, 23.054], [3.045, 4.554, 24.161], [4.967, 4.484, 20.046], [1.295, 5.85, 24.529], [0.923, 0.487, 16.921], [2.774, 9.994, 16.772], [9.39, 6.829, 16.195], [1.524, 5.835, 16.175], [1.434, 8.21, 19.436], [0.249, 0.416, 14.008], [8.295, 3.411, 24.585], [6.506, 1.976, 18.879], [10.042, 5.802, 22.573], [6.507, 7.195, 18.991], [8.294, 1.968, 23.06], [4.729, 1.67, 20.958], [1.294, 3.408, 24.588], [3.037, 0.553, 22.574], [4.841, 6.91, 20.93], [3.044, 5.803, 22.574], [10.04, 0.552, 22.575], [3.079, 0.398, 20.504], [4.794, 8.659, 24.582], [6.541, 0.553, 22.574], [8.246, 2.996, 19.279], [6.393, 9.709, 18.737], [1.291, 0.6, 24.533], [6.546, 5.803, 22.571], [6.547, 3.081, 22.771], [3.043, 9.806, 24.159], [2.878, 3.303, 15.61], [0.175, 6.463, 18.658], [5.779, 8.832, 12.683], [4.657, 6.868, 14.105], [1.262, 8.781, 12.542], [1.617, 4.453, 13.465], [9.092, 1.587, 16.315], [3.128, 6.983, 19.054], [6.092, 6.429, 12.375], [5.004, 4.607, 16.576], [4.403, 2.779, 17.943], [3.968, 1.065, 16.687], [8.223, 4.407, 20.727], [1.559, 2.131, 14.39], [10.078, 8.939, 19.462], [6.68, 5.181, 16.762], [5.044, 4.488, 13.33], [7.199, 4.656, 18.421], [5.895, 8.528, 15.14], [9.876, 1.344, 18.827], [7.716, 7.233, 13.954], [8.101, 9.791, 20.611], [3.434, 5.161, 14.851], [8.348, 1.203, 14.321], [0.469, 6.81, 16.974]]}, "structure_after_r2SCAN": {"cell_angstrom": [10.5, 10.5, 30.0], "elements": "O O O O O O O O O O Si O O Si O Si O Si Si Si O O Si O Si Si O O O O O O O O O Si Si Si Si O O O O Si Si Si Si O O O O O O Si O Si Si Si O Si Si O O O Si O O O O O O O Hf O O Hf O O O Hf Hf O Hf O Hf Hf Hf Hf O Hf O O Hf O O O Hf Hf Hf O O O O O O O O O O O O Hf Hf O Hf Hf O O O Hf O O Hf O O O O O Hf O O O O O O Hf O O Hf O O O O Hf O O O O O O O O Ce O Ce O O Ce O V O O Ce O O O Ce Ce V", "tags": "0000001010011001100101110011100000010111111100110101001010111010101111111112112222111122112121221122222111122212112212111111212121221221221122221111111111111111111111111", "positions_angstrom": [[5.554, 1.892, 6.388], [6.562, 4.452, 5.88], [10.26, 9.547, 7.826], [0.335, 1.472, 8.944], [4.855, 10.169, 7.753], [3.696, 0.195, 5.412], [9.852, 4.347, 11.628], [0.95, 10.071, 5.499], [2.067, 9.517, 14.788], [6.982, 8.707, 7.854], [5.445, 3.518, 6.682], [9.995, 8.474, 14.448], [4.821, 2.677, 11.442], [2.313, 3.588, 6.316], [0.058, 5.784, 8.091], [3.21, 7.351, 9.245], [6.665, 6.955, 16.349], [0.138, 5.9, 6.477], [1.889, 1.726, 8.548], [9.541, 0.354, 17.16], [4.656, 7.613, 8.658], [1.926, 7.751, 8.292], [0.71, 9.4, 13.902], [8.072, 3.75, 9.69], [2.177, 0.62, 5.872], [10.296, 10.442, 9.154], [6.241, 2.154, 13.734], [2.515, 1.873, 12.527], [8.819, 1.972, 11.543], [8.821, 9.131, 5.795], [3.919, 3.954, 6.224], [5.776, 3.847, 8.272], [0.394, 7.495, 6.127], [2.238, 0.575, 7.48], [6.264, 9.827, 5.612], [5.794, 3.216, 12.64], [7.304, 8.705, 6.24], [3.554, 1.646, 11.314], [1.098, 6.511, 9.065], [10.001, 5.978, 13.572], [8.809, 10.479, 9.8], [6.323, 5.671, 10.295], [2.937, 8.163, 10.647], [9.165, 7.081, 14.387], [7.601, 5.665, 6.322], [6.919, 4.729, 9.076], [8.272, 0.451, 11.246], [4.128, 0.142, 11.528], [7.612, 5.646, 7.945], [2.571, 5.827, 9.479], [9.173, 5.46, 5.876], [8.645, 10.125, 12.546], [2.057, 3.175, 7.864], [10.387, 9.056, 6.283], [0.842, 9.807, 10.212], [5.102, 0.3, 6.268], [5.565, 9.932, 11.53], [5.566, 8.991, 8.618], [6.9, 10.184, 14.976], [1.345, 8.48, 10.969], [8.52, 3.527, 11.221], [7.103, 7.134, 5.785], [6.662, 0.627, 11.355], [1.957, 2.213, 5.45], [10.515, 4.518, 13.133], [1.336, 4.87, 5.966], [7.219, 3.954, 12.14], [5.856, 9.14, 10.157], [10.045, 3.201, 13.986], [0.466, 7.19, 10.405], [2.853, 1.716, 9.852], [8.592, 9.548, 17.256], [6.279, 5.52, 20.201], [1.099, 9.546, 20.674], [8.171, 6.773, 20.455], [0.983, 7.054, 22.868], [4.449, 9.508, 20.449], [9.747, 3.768, 18.79], [7.982, 5.689, 24.343], [9.733, 4.39, 23.972], [4.485, 1.805, 22.87], [4.485, 5.686, 24.34], [9.747, 5.341, 20.293], [7.979, 1.565, 20.712], [0.991, 2.841, 19.177], [7.777, 8.412, 18.806], [6.231, 9.638, 23.97], [6.236, 4.393, 23.97], [1.044, 8.114, 17.06], [6.089, 0.36, 20.186], [6.231, 8.166, 22.578], [1.083, 4.247, 20.57], [0.982, 1.804, 22.872], [0.907, 6.744, 20.783], [0.982, 8.494, 24.393], [7.981, 0.436, 24.347], [4.482, 8.155, 18.928], [9.72, -0.05, 20.402], [9.731, 9.64, 23.97], [2.734, 2.915, 22.586], [9.733, 2.916, 22.584], [7.98, 8.495, 24.39], [4.486, 3.246, 24.397], [0.868, 1.539, 20.725], [2.656, 9.387, 18.71], [4.139, 8.548, 16.771], [2.488, 4.022, 18.472], [4.479, 0.436, 24.342], [9.733, 8.165, 22.58], [2.733, 8.167, 22.58], [2.527, 1.499, 18.721], [7.982, 7.054, 22.865], [2.928, 5.314, 20.183], [7.319, 4.462, 15.479], [4.482, 7.054, 22.866], [2.734, 4.39, 23.972], [4.675, 4.335, 19.817], [0.984, 5.685, 24.341], [0.64, 0.293, 16.824], [2.535, 9.931, 16.704], [9.282, 6.627, 15.975], [1.423, 5.675, 16.012], [1.127, 8.046, 19.278], [0.159, 0.437, 13.866], [7.984, 3.247, 24.397], [6.204, 1.834, 18.685], [9.73, 5.637, 22.385], [6.183, 7.004, 18.834], [7.983, 1.803, 22.872], [4.424, 1.517, 20.751], [0.982, 3.243, 24.4], [2.725, 0.388, 22.386], [4.524, 6.744, 20.742], [2.733, 5.639, 22.386], [9.728, 0.387, 22.387], [2.781, 0.253, 20.326], [4.482, 8.494, 24.394], [6.23, 0.388, 22.386], [7.962, 2.811, 19.101], [6.08, 9.53, 18.556], [0.98, 0.435, 24.344], [6.234, 5.638, 22.383], [6.236, 2.916, 22.583], [2.731, 9.641, 23.971], [2.853, 3.285, 15.508], [-0.057, 6.247, 18.482], [5.708, 8.8, 12.665], [4.644, 6.858, 14.053], [1.169, 8.69, 12.527], [1.637, 4.467, 13.316], [8.886, 1.46, 16.164], [2.823, 6.809, 18.871], [6.065, 6.452, 12.371], [4.823, 4.736, 16.477], [4.152, 2.73, 17.763], [3.721, 0.981, 16.474], [7.924, 4.222, 20.547], [1.478, 2.1, 14.336], [9.772, 8.757, 19.261], [6.524, 5.235, 16.631], [5.017, 4.557, 13.173], [6.982, 4.518, 18.211], [5.729, 8.574, 15.186], [9.548, 1.139, 18.669], [7.662, 7.146, 13.777], [7.793, 9.604, 20.413], [3.353, 5.164, 14.739], [8.191, 1.171, 14.163], [0.319, 6.604, 16.821]]}, "run_times": ["melt and quench of 2 cells with the learned potential PET-MAD, 64 runs (169 atoms): 2,076 to 7,426 s each on 4 vCPUs (AMD EPYC, Intel Xeon).", "r²SCAN relaxation, 126 runs (169 atoms): 527 to 4,284 s each on 16 vCPUs (AMD EPYC, Intel Xeon).", "HSE06 single point, 4 runs (169 atoms): 1,064 to 1,341 s each on 16 vCPUs (AMD EPYC, Intel Xeon).", "r²SCAN relaxation, with no result as it passed its time limit: 21,604 s on 16 vCPUs (Intel Xeon)."]}